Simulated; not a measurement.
{"formula": "SnGe3S4", "space_group": "Pm", "property": "lattice thermal conductivity", "of": {"temperature_K": 600}, "method": {"name": "the phonons' Boltzmann equation with three-phonon, four-phonon and isotope scattering, and wave-like tunnelling between branches, on forces from r²SCAN+rVV10", "program": "The DFT code, phono3py 4.13 and FourPhonon 1.3, with our own scripts for the force constants", "known_error": "In our test of r²SCAN+rVV10 near 300 K on 14 crystals of layers or chains, and none of molecules, it was typically a factor of 1.4 from the measured value, and mostly too high."}, "notes": ["Sn and Ge are ordered here on sites with like surroundings, over which a real sample may mix them at random. The conductivity is the ordered model's. Scattering by disorder is left out, so the disordered alloy's may be several times lower, above all where it mixes unlike masses.", "The conductivity is a mean over directions, for the perfect lattice as it is at 0 K, whether or not that survives to this temperature.", "The force constants were fitted to the forces in 178 randomly displaced supercells, with Born charges found by perturbation theory with r²SCAN.", "Across weak bonds the value is the least sure: in three layered crystals, other random supercells moved it by 11 to 24%, and the ratio of the best direction to the worst by up to 37%.", "The strongest bonds set the cubic forces' share, which says little of a loosely held atom.", "The carriers' medians are weighted by the heat that each mode carries, and that of the free path needn't be the product of the other two. These medians follow whichever modes still carry the heat, so more scattering can raise them.", "The carriers' speed along a direction is only its part that way, and the figures that name no direction are of the mean.", "Branches are counted from the lowest at each wavevector.", "The phonons' mesh has 1,275 wavevectors, and a listed mode's share of the heat is that of all its equivalent wavevectors together. The modes nearest Γ also stand for the longer waves that the mesh misses, so their shares, and those of the lowest frequencies, depend on the mesh.", "Tunnelling between branches is in the conductivity, and is left out of the shares of the heat and of the medians.", "An element's sites are numbered in the order in which the structure lists them.", "Wavevectors q are in the reciprocal axes of the conventional cell.", "The values leave out spin–orbit coupling.", "The remaining notes are on the crystal's structure and ground state.", "The gap in r²SCAN+rVV10 is typically 20 to 30% too narrow, by our tests."], "values": {"conductivity_W_per_m_K": 1.8, "conductivity_by_axis_W_per_m_K": {"a": 1.2, "b": 3.4, "c": 0.74}, "isotopically_pure_conductivity_W_per_m_K": 1.8, "conductivity_in_100_nm_grains_W_per_m_K": 1.5, "conductivity_by_axis_within_one_100_nm_grain_W_per_m_K": {"a": 1.0, "b": 2.9, "c": 0.57}, "frequency_below_which_heat_is_carried_in_100_nm_grains_cm-1": {"50%": 60, "90%": 125}, "percent_of_heat_by_the_lowest_three_branches_in_100_nm_grains": 47, "lattice_thermal_diffusivity_mm2_per_s": 0.96, "isochoric_heat_capacity_MJ_per_m3_K": 1.86, "heat_carriers": {"median_free_path_nm": 9.6, "median_speed_km_per_s": 1.9, "median_lifetime_ps": 4.4, "percent_of_heat_capacity_that_carries_half_the_heat": 2.1}, "heat_carriers_along_the_best_direction": {"median_speed_km_per_s": 1.7, "median_lifetime_ps": 3.8, "percent_of_heat_capacity_that_carries_half_the_heat": 2.5}, "heat_carriers_along_the_worst_direction": {"median_speed_km_per_s": 1.6, "median_lifetime_ps": 14, "percent_of_heat_capacity_that_carries_half_the_heat": 0.14}, "frequency_below_which_heat_is_carried_cm-1": {"50%": 51, "90%": 119}, "percent_of_heat_by_frequency_cm-1": {"0 to 20": 14, "20 to 40": 27, "40 to 60": 16, "60 to 80": 17, "80 to 100": 11, "100 to 120": 6, "120 to 140": 4, "140 to 160": 0, "over 160": 5}, "percent_of_heat_by_branch": {"1": 18, "2": 19, "3": 18, "4": 6, "5": 8, "6": 12, "7 to 24": 20}, "modes_that_carry_the_most_heat": [{"branch": 3, "at": "q = (1/15, 0, 0)", "equivalent_wavevectors": 2, "frequency_cm-1": 16, "speed_km_per_s": 3.0, "lifetime_ps": 65, "percent_of_heat": 2.3}, {"branch": 3, "at": "q = (0, 1/17, 0)", "equivalent_wavevectors": 2, "frequency_cm-1": 27, "speed_km_per_s": 4.4, "lifetime_ps": 23, "percent_of_heat": 1.8}, {"branch": 2, "at": "q = (0, 1/17, 0)", "equivalent_wavevectors": 2, "frequency_cm-1": 14, "speed_km_per_s": 3.2, "lifetime_ps": 41, "percent_of_heat": 1.8}, {"branch": 3, "at": "q = (1/15, 1/17, 0)", "equivalent_wavevectors": 4, "frequency_cm-1": 34, "speed_km_per_s": 4.5, "lifetime_ps": 12, "percent_of_heat": 1.7}, {"branch": 3, "at": "q = (0, 1/17, 1/5)", "equivalent_wavevectors": 4, "frequency_cm-1": 33, "speed_km_per_s": 3.7, "lifetime_ps": 14, "percent_of_heat": 1.6}, {"branch": 3, "at": "q = (0, 0, 1/5)", "equivalent_wavevectors": 2, "frequency_cm-1": 21, "speed_km_per_s": 3.1, "lifetime_ps": 26, "percent_of_heat": 1.3}, {"branch": 2, "at": "q = (1/15, 0, 0)", "equivalent_wavevectors": 2, "frequency_cm-1": 15, "speed_km_per_s": 3.0, "lifetime_ps": 38, "percent_of_heat": 1.3}, {"branch": 3, "at": "q = (1/15, 1/17, −1/5)", "equivalent_wavevectors": 4, "frequency_cm-1": 38, "speed_km_per_s": 3.8, "lifetime_ps": 10, "percent_of_heat": 1.1}], "heat_capacity_weighted_anharmonic_linewidth_percent_of_frequency": 3.5, "cubic_forces_at_classical_thermal_displacements_percent_of_harmonic": 26, "four_phonon_percent_of_heat_carrying_phonons_scattering": 14, "tunnelling_percent_of_conductivity": 10}, "structure": {"cell": {"a": 4.435, "b": 3.693, "c": 10.702, "beta": 90.09}, "sites": [["Sn", "1a", 0, 0, 0], ["Ge", "1a", 0.2444, 0, 0.5053], ["Ge", "1b", 0.5161, 0.5, 0.2643], ["Ge", "1b", 0.7485, 0.5, 0.7528], ["S", "1a", 0.3933, 0, 0.7275], ["S", "1a", 0.8722, 0, 0.2419], ["S", "1b", 0.4016, 0.5, 0.0423], ["S", "1b", 0.8897, 0.5, 0.5353]], "relaxed_in": "r²SCAN+rVV10", "starting_structure": "a calculated one from the Open Quantum Materials Database"}, "ground_state": {"method": "r²SCAN+rVV10", "program": "dft", "energy_above_hull_meV_per_atom": 27, "magnetic_order": "none"}, "notes_on_the_results": {"notes": ["The conductivity would be 18% higher without four-phonon scattering, and 4% lower in the relaxation-time approximation.", "Our own correction for the longest sound waves, which phono3py's mesh samples poorly, gives 8% of the conductivity.", "The grains' walls are taken to scatter every phonon. The conductivity in grains includes 0.18 W/(m K) of tunnelling, which was calculated again with the walls' scattering added to the modes' widths. The values by axis within one grain include tunnelling.", "Tunnelling isn't calculated again for the mean values without four-phonon scattering and with one isotope of each element, but is held at 0.18 W/(m K).", "By the fitted force constants, the lowest optical mode at Γ is 44 cm⁻¹, moving the atoms mostly along a, with 50% of its kinetic energy on Ge (21% on Ge1 and 18% on Ge3), 27% on Sn and 23% on S; and the lowest mode of the waves that double the cell, at q = (0, 0, 1/2), is 30 cm⁻¹, moving the atoms mostly along a, with 50% of its kinetic energy on Sn, 27% on Ge (22% on Ge2) and 23% on S (12% on S3). Under 40 cm⁻¹ the fit can be off by tens of cm⁻¹, and can hide a weak instability. A mode can be low because its atoms are heavy, so these shares needn't show which atom is held most loosely.", "A separate calculation of its harmonic spectrum, by frozen waves, found no imaginary mode at its own wavevectors."]}, "run_times": {"this_property": ["Drawing of randomly displaced supercells: 2 s on 4 vCPUs (AMD EPYC).", "r²SCAN+rVV10 single point, 128 runs: from 5 s (24 atoms, 16 k-points) to 15 s (40 atoms, 18 k-points) on 16 vCPUs (AMD EPYC), summing to 19 min.", "r²SCAN+rVV10 single point, 54 runs: from 17 s (24 atoms, 12 k-points) to 25 s (32 atoms, 2×2×2 k-mesh) on 4 vCPUs (AMD EPYC), summing to 18 min.", "r²SCAN DFPT permittivity and Born charges with their ground state (8 atoms, 120 k-points, 490-point k-mesh for the density and further k-points of its own for the field's response): 66 s on 16 vCPUs (AMD EPYC).", "phono3py and FourPhonon, phonon Boltzmann transport with three-phonon scattering and randomly sampled four-phonon processes, after a fit of force constants to given forces (8 atoms, 1,275 three-phonon q-points): 4.9 min on 16 vCPUs (Intel Xeon).", "Together these used 7.9 vCPU-hours."]}}